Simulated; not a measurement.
{"formula": "Sr3Au2", "space_group": "R-3", "property": "orbital make-up of the electronic states", "method": {"name": "r²SCAN, with Löwdin's projections of the states", "program": "our DFT code", "known_error": "In our tests on 61 crystals, our DFT code and VASP agreed within 0.05 eV on a centre and 1 point on a share nine times in ten, but another choice of orbitals often changes a share by 10 to 60% of itself, and typically moves a centre by 0.1 eV, or by 0.3 for an early metal's d and 0.7 for a metal's p."}, "notes": ["Our DFT code projects the states on free atoms' orbitals, made orthogonal by Löwdin's method, and our own script averages over energy, so counts and shares are approximate.", "A shell's centre is the mean energy of the middle 80% of its filled states, over all its element's atoms, and its marks are the means around their 10% and 90% points. Its count includes its share of the bonds, so a formally empty shell has one too.", "Energies are from the Fermi level, and states are counted down to −12 eV. A shell may have gaps between its marks, so its centre is a mean and needn't be a level. Weight in a distant band can pull a mark far out, and the centre too.", "Densities of states are of both spins, and are converged to about 5%, except beside narrow peaks and in dips. Those at the Fermi level are averaged over about 0.1 eV, so beside a steep edge they take in its tail.", "The rest of the states lies in shells that aren't named, such as most elements' outer s, or in no orbital, as between the atoms. Most metals' empty p shells aren't projected on, so their neighbours' counts and shares take in part of that weight.", "The empty d shell of Sr is projected on for the shares, and not for the counts.", "The d shell of Sr is wide enough to take in part of the neighbours' states, so its weight at the Fermi level can be too high.", "These states are calculated without spin–orbit coupling, which would split Au 5d."], "structure": {"cell": {"a": 9.653, "c": 18.552}, "sites": [["Sr", "3a", 0, 0, 0], ["Sr", "6c", 0, 0, 0.2006], ["Sr", "18f", 0.0115, 0.2624, 0.5931], ["Au", "18f", 0.0239, 0.6115, 0.5673]], "relaxed_in": "r²SCAN", "starting_structure": "a measured one from the Crystallography Open Database"}, "values": {"filled_shells": {"Au 5d": {"electrons_per_atom": 9.9, "centre_eV": -4.74, "lower_mark_eV": -5.1, "upper_mark_eV": -4.4}}, "states_at_the_fermi_level_per_eV_per_atom": 0.54, "mean_states_per_eV_per_atom_in_ranges_from_the_fermi_level": {"−1.5 to 0 eV": 0.45, "−0.3 to 0 eV": 0.6, "0 to 0.3 eV": 0.76, "0 to 1.5 eV": 0.97}, "shares_at_the_fermi_level_percent": {"Sr 4d": 60, "Au 5d": 3, "the rest": 38}, "states_at_the_fermi_level_per_eV_per_atom_of_its_element": {"Sr 4d": 0.54, "Au 5d": 0.034}}, "ground_state": {"method": "r²SCAN", "program": "our DFT code", "energy_above_hull_meV_per_atom": 0, "magnetic_order": "none"}, "notes_on_the_results": {"notes": ["Within 1.5 eV of the Fermi level the density of states, per eV and atom and averaged over about 0.1 eV, is highest (1.25) at +1.10 eV. Within 1.5 eV of the Fermi level it is lowest (0.29) at the lower end of that range."]}, "run_times": {"this_property": ["Our DFT code, r²SCAN single point with density of states, 2 runs (15 atoms, 5×5×5 k-mesh, 9×9×9 k-mesh for the density of states): 53 to 56 s each on 16 vCPUs (AMD EPYC).", "Of these, the runs added for the analysis of the shells (methods run: r²SCAN) used 14 vCPU-minutes.", "Of these, the runs added for the analysis of the Fermi level (methods run: r²SCAN) used 15 vCPU-minutes.", "A calculation may also rest on runs that weren't added for it."]}}